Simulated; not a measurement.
{"formula": "Cu3ZnCo4O12", "space_group": "Im-3", "property": "electric field gradients and quadrupole couplings", "method": {"name": "r²SCAN+U (U = 3 eV on Cu and 2.3 eV on Co)", "program": "dft", "known_error": "In our tests on 74 crystals, none a known magnet or with a U, 83 quadrupole couplings lay typically 10% from the measured ones, but small ones can be far off, and in four salts with nearly degenerate d orbitals Fe's Mössbauer splittings were mostly 1.6 to 3 times too large."}, "notes": ["The gradients are for atoms at rest. Vzz is the tensor's principal value of largest size. A coupling is the size of eQVzz/h, for the isotope's tabulated quadrupole moment Q (Stone, IAEA, INDC(NDS)-0833, 2021).", "The gradients are those of the magnetic state, whose order, uneven filling of the orbitals or slight distortion can give a site a gradient or an asymmetry that the structure's symmetry forbids. Where it makes a site's atoms differ, the largest is given. An NQR line leaves out the hyperfine field of that order, which would split it.", "The remaining notes are on the crystal's structure and ground state.", "r²SCAN+U can choose the wrong magnetic order, or give one to a crystal that really has none."], "caution": "Some of these results are doubtful; see the notes after them.", "structure": {"cell": {"a": 7.044}, "sites": [["Cu", "6b", 0, 0.5, 0.5], ["Zn", "2a", 0, 0, 0], ["Co", "8c", 0.25, 0.25, 0.25], ["O", "24g", 0, 0.1734, 0.3052]], "relaxed_in": "r²SCAN+U (U = 3 eV on Cu and 2.3 eV on Co)", "starting_structure": "a calculated one from the Alexandria database"}, "values": {"sites": {"Cu": {"Vzz_1e21_V_per_m2": -12.3, "asymmetry": 0.27, "Vzz_axis": "along ⟨100⟩", "isotope": "63Cu", "quadrupole_coupling_size_MHz": 65.4, "highest_NQR_line_MHz": 33.1}, "Zn": {"Vzz_1e21_V_per_m2": 0.2, "asymmetry": 0.01, "isotope": "67Zn", "quadrupole_coupling_size_MHz": 0.596, "highest_NQR_line_MHz": 0.179}, "Co": {"Vzz_1e21_V_per_m2": -1.05, "asymmetry": 0.49, "isotope": "59Co", "quadrupole_coupling_size_MHz": 10.7, "highest_NQR_line_MHz": 2.24}, "O": {"Vzz_1e21_V_per_m2": -11.4, "asymmetry": 0.11, "isotope": "17O", "quadrupole_coupling_size_MHz": 7.07, "highest_NQR_line_MHz": 2.12}}}, "ground_state": {"method": "r²SCAN+U", "program": "dft", "energy_above_hull_meV_per_atom": 168, "magnetic_order": "ferrimagnetic", "kind_of_order_is_decided_in_this_method": false}, "notes_on_the_results": {"notes": ["By Löwdin's projections, Cu's d orbitals hold 9.20 electrons, and dxy + dx²−y² − (dxz + dyz)/2 − dz² is −0.69, with z along the axis of Vzz. These counts move charge from anions to cations, so they compare only between sites with like neighbours, and to about 0.03 electron. A positive imbalance makes Vzz more positive, but uneven p orbitals, which aren't counted, often outweigh it.", "At Zn, Co and O, a coarser mesh of k-points may change the gradient by up to a quarter, or by 0.04 × 10²¹ V/m² where it is small.", "The remaining notes are on the crystal's structure and ground state.", "The magnetic order is undecided, since the lowest states are too close to rank with confidence.", "The ground state's Fermi level lies about 0.3 eV below a gap of about 0.4 eV, with 1 hole between them for every 20 atoms.", "The crystal comes out as a metal with its U, which suits insulators: a U favours moments, and an order of charges or orbitals that would open a gap can be missed."]}, "run_times": {"this_property": ["r²SCAN+U single point with electric field gradients, 2 runs (20 atoms, spin-polarised): 2.0 min (500 k-points) and 4.6 min (1,215 k-points) on 16 vCPUs (Intel Xeon).", "r²SCAN+U single point (20 atoms, 500 k-points, spin-polarised): 2.2 min on 16 vCPUs (Intel Xeon).", "Together these used 2.4 vCPU-hours."]}}